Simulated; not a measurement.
{"formula": "Ba2YInTe5", "space_group": "Cmc2_1", "property": "relaxed structure and ground state", "method": {"name": "r²SCAN", "program": "VASP 6.6.1", "in_general": "The crystal is relaxed with density functional theory in VASP, a plane-wave PAW code, using r²SCAN, a meta-GGA functional, with spin. DFT starts from a learned potential's guess (PET-MAD or PET-OMat) where that lies near the starting structure, and from the starting structure too where the guess goes far. A few collinear magnetic orders are tried wherever a moment survives, and the relaxation keeps the starting symmetry unless such an order lowers it. All this is at 0 K, for perfectly ordered crystals, without zero-point energy, spin–orbit coupling, a Hubbard U or long-range dispersion forces. VASP gives the energies, forces and stresses, and our own optimiser moves the atoms and the cell, with the stress corrected for the finite cutoff.", "caveats": ["Spin–orbit coupling, which is left out, may narrow this gap. In our tests on 257 tellurides, pooled over methods from PBE and r²SCAN to hybrids and G₀W₀, it took 0.2 eV off the gap in the median, and up to 0.6."]}, "structure": {"cell": {"a": 4.568, "b": 20.48, "c": 14.323}, "sites": [["Ba", "4a", 0, 0.1194, 0], ["Ba", "4a", 0, 0.1302, 0.3655], ["Y", "4a", 0, 0.2089, 0.6623], ["In", "4a", 0, 0.4425, 0.2482], ["Te", "4a", 0, 0.0504, 0.6318], ["Te", "4a", 0, 0.2919, 0.0196], ["Te", "4a", 0, 0.3097, 0.3146], ["Te", "4a", 0, 0.355, 0.6802], ["Te", "4a", 0, 0.4964, 0.9182]], "relaxed_in": "r²SCAN", "starting_structure": "a measured one from the Crystallography Open Database", "before_relaxation": {"space_group": "Cmc2_1", "cell": {"a": 4.514, "b": 20.087, "c": 14.093}, "sites": [["Ba", "4a", 0, 0.119, 0], ["Ba", "4a", 0, 0.1306, 0.3666], ["Y", "4a", 0, 0.2092, 0.6642], ["In", "4a", 0, 0.4444, 0.2483], ["Te", "4a", 0, 0.0492, 0.6314], ["Te", "4a", 0, 0.292, 0.0205], ["Te", "4a", 0, 0.31, 0.3173], ["Te", "4a", 0, 0.3569, 0.6813], ["Te", "4a", 0, 0.4957, 0.9205]]}}, "values": {"volume_Å3_per_atom": 37.22, "density_g_per_cm3": 5.53, "formation_energy_eV_per_atom": -1.576, "cohesive_energy_eV_per_atom": 4.01, "band_gap_eV": 1.09, "least_direct_gap_eV": 1.09, "magnetic_order": "none"}, "measured": ["Measured at 153 K: a = 4.514 Å, b = 20.087 Å and c = 14.093 Å (Yin et al., Inorganic Chemistry, 2012; COD 4330894). The relaxed volume is 4.9% larger. In the measured cell, the relaxed fractional coordinates put every atom within 0.05 Å of its measured place."], "notes_on_the_results": {"notes": ["Relaxed Ba₂YInTe₅: space group Cmc2_1, 18 atoms in the primitive cell, 37.22 Å³ per atom, 5.53 g/cm³", "Neighbours: Ba1 and Ba2 have 8 Te at 3.49 to 4.15 Å. Y has 6 Te at 3.00 to 3.28 Å [YTe₆ octahedron, angles 85 to 96°]. In has 4 Te (1 at 2.74, 2 at 2.83 and 1 at 2.88 Å) [InTe₄, with angles of 98, 104, 108 and 120°]. Te1 has 2 In at 2.83 Å (108° apart), 1 Y at 3.28 Å and 2 Ba at 3.96 and 4.15 Å. Te2 has 2 Y at 3.07 Å (96° apart) and 3 Ba (1 at 3.54 and 2 at 3.56 Å). Te3 has 1 In at 2.88 Å, 2 Y at 3.18 Å and 3 Ba (1 at 3.75 and 2 at 3.79 Å). Te4 has 1 Y at 3.00 Å and 4 Ba (2 at 3.49 and 2 at 3.51 Å). Te5 has 1 In at 2.74 Å and 4 Ba (2 at 3.54 and 2 at 3.60 Å).", "Formation energy: −1.576 eV per atom, from bcc Ba (space group Im-3m), hcp Y (space group P6_3/mmc, ferromagnetic in r²SCAN, unlike the real metal; the moments lower it by about 40 meV per atom), tetragonal In (space group I4/mmm) and trigonal Te (space group P3_121).", "Magnetism: no moments survive from a start with parallel spins.", "Band gap (r²SCAN): 1.09 eV, direct, at Γ. Spin–orbit coupling, which is left out, may narrow this gap. In our tests on 257 tellurides, pooled over methods from PBE and r²SCAN to hybrids and G₀W₀, it took 0.2 eV off the gap in the median, and up to 0.6."]}, "run_times": {"this_calculation": ["VASP, r²SCAN single point (18 atoms, 10 k-points, spin-polarised, light settings): 17 min on 4 vCPUs (Intel Xeon).", "The learned potential PET-OMat, finite-difference Hessian to precondition DFT's relaxation, 2 runs (18 atoms): 13 to 16 s each on 4 vCPUs (AMD EPYC).", "VASP, r²SCAN relaxation, 2 runs (18 atoms): 12 min (40 k-points, 3 steps) and 13 min (10 k-points, 5 steps) on 16 vCPUs (AMD EPYC).", "VASP, r²SCAN single point with band energies (18 atoms, 20 k-points, bands at 30 k-points): 9.0 min on 16 vCPUs (AMD EPYC).", "Together these used 10 vCPU-hours."]}}